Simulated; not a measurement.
{"formula": "Zr8Cu3Ag", "space_group": "P4/mmm", "property": "electric field gradients and quadrupole couplings", "method": {"name": "r²SCAN", "program": "dft", "known_error": "In our tests on 74 crystals, 83 quadrupole couplings of various elements lay typically 10% from the measured ones, and within 25% four times in five, though small ones can be far off."}, "notes": ["The gradients are for atoms at rest. Vzz is the tensor's principal value of largest size. A coupling is the size of eQVzz/h, for the isotope's tabulated quadrupole moment Q (Stone, IAEA, INDC(NDS)-0833, 2021). A site's number counts its element's sites in the structure's order."], "caution": "Some of these results are doubtful; see the notes after them.", "structure": {"cell": {"a": 3.226, "c": 22.835}, "sites": [["Zr", "2g", 0, 0, 0.1695], ["Zr", "2g", 0, 0, 0.3193], ["Zr", "2h", 0.5, 0.5, 0.0751], ["Zr", "2h", 0.5, 0.5, 0.413], ["Cu", "1a", 0, 0, 0], ["Cu", "2h", 0.5, 0.5, 0.2448], ["Ag", "1b", 0, 0, 0.5]], "relaxed_in": "r²SCAN", "starting_structure": "a guess, made by putting other elements into another crystal's structure, and relaxing or resizing it with learned potentials"}, "values": {"sites": {"Zr1": {"Vzz_1e21_V_per_m2": -0.77, "asymmetry": 0.0, "isotope": "91Zr", "quadrupole_coupling_size_MHz": 3.28, "highest_NQR_line_MHz": 0.985}, "Zr2": {"Vzz_1e21_V_per_m2": -0.3, "asymmetry": 0.0, "isotope": "91Zr", "quadrupole_coupling_size_MHz": 1.26, "highest_NQR_line_MHz": 0.379}, "Zr3": {"Vzz_1e21_V_per_m2": -0.73, "asymmetry": 0.0, "isotope": "91Zr", "quadrupole_coupling_size_MHz": 3.09, "highest_NQR_line_MHz": 0.927}, "Zr4": {"Vzz_1e21_V_per_m2": -0.18, "asymmetry": 0.0, "isotope": "91Zr", "quadrupole_coupling_size_MHz": 0.782, "highest_NQR_line_MHz": 0.235}, "Cu1": {"Vzz_1e21_V_per_m2": -3.3, "asymmetry": 0.0, "Vzz_axis": "along c", "isotope": "63Cu", "quadrupole_coupling_size_MHz": 17.6, "highest_NQR_line_MHz": 8.78}, "Cu2": {"Vzz_1e21_V_per_m2": -3.3, "asymmetry": 0.0, "Vzz_axis": "along c", "isotope": "63Cu", "quadrupole_coupling_size_MHz": 17.6, "highest_NQR_line_MHz": 8.79}, "Ag": {"Vzz_1e21_V_per_m2": -4.45, "asymmetry": 0.0}}}, "ground_state": {"method": "r²SCAN", "program": "dft", "energy_above_hull_meV_per_atom": 0, "magnetic_order": "none"}, "notes_on_the_results": {"notes": ["By Löwdin's projections, Cu1's d orbitals hold 9.67 electrons, and dxy + dx²−y² − (dxz + dyz)/2 − dz² is −0.02, with z along the axis of Vzz; Cu2's d orbitals hold 9.67 electrons, and dxy + dx²−y² − (dxz + dyz)/2 − dz² is −0.02, with z along the axis of Vzz. These counts move charge from anions to cations, so they compare only between sites with like neighbours, and to about 0.03 electron. A positive imbalance makes Vzz more positive, but uneven p orbitals, which aren't counted, often outweigh it.", "At Zr1, Zr2, Zr3, Zr4 and Ag, a coarser mesh of k-points may change the gradient by up to a quarter, or by 0.04 × 10²¹ V/m² where it is small."]}, "run_times": {"this_property": ["r²SCAN single point with electric field gradients (12 atoms, 784 k-points): 21 s on 16 vCPUs (AMD EPYC).", "r²SCAN single point with electric field gradients (12 atoms, 484 k-points): 37 s on 4 vCPUs (AMD EPYC).", "r²SCAN single point (12 atoms, 484 k-points): 52 s on 4 vCPUs (AMD EPYC).", "Together these used 12 vCPU-minutes."]}}